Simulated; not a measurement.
{"formula": "LaNpF6", "space_group": "Amm2", "property": "relaxed structure and formation energy", "method": {"name": "r²SCAN+U (U = 1 eV on Np)", "program": "dft", "known_error": "On 18 oxides and halides of Np and Pu in our tests, each left out of the fit of its elements' energies, it missed measured formation enthalpies by 0.04 eV per atom on average, but, partly against estimated enthalpies, it put some halides 0.05 to 0.27 too low."}, "notes": ["A learned potential took the relaxation's first steps, and DFT finished it. No distortion of lower symmetry was looked for, except any that an order of spins or orbitals brings, so the crystal may be unstable against one.", "The values with spin–orbit coupling rest on a further run, with no atom moved and the spins started along c. All the others leave it out.", "The hull is built from a list of measured and predicted phases of these elements, in the same method. Most of those were relaxed by a learned potential and then loosely by DFT, which in a few left the potential's cell as it was.", "The energies of the metals with a U, and of O₂, F₂ and Cl₂, each have a shift that is fitted to measured formation enthalpies.", "In our tests on halides, partly against estimated enthalpies, the method favoured trivalent Np too much, by up to 0.25 eV per atom, which bears on the energy above the hull.", "A label such as F1 counts that element's sites, in the structure's order.", "The formation energy is relative to double hcp La, Np's fitted energy and F₂'s fitted energy.", "Our list of phases has no other structure of this formula, so none was compared.", "The moments on neptunium are the spins alone, without the orbital moment, which opposes the spin and is usually as large or larger. The real moments on neptunium, and their order, may be quite different, or they may vanish.", "Neptunium has no stable isotope, so this crystal is radioactive.", "The formation energy isn't corrected for spin–orbit coupling.", "In our tests on NpO₂ and PuO₂, the gap in r²SCAN+U was 0.9 to 1.4 eV too narrow (against the measured gaps in McCleskey et al., J. Appl. Phys. 113, 013515, 2013).", "With spin–orbit coupling a gap in r²SCAN+U is usually too narrow, so it needn't be nearer the real one than the gap without.", "r²SCAN+U can choose the wrong magnetic order, or give one to a crystal that really has none."], "caution": "Some of these results are doubtful; see the notes after them.", "structure": {"cell": {"a": 7.308, "b": 4.106, "c": 7.242}, "sites": [["La", "2a", 0, 0, 0], ["Np", "2b", 0.5, 0, 0.3468], ["F", "2a", 0, 0, 0.6691], ["F", "2b", 0.5, 0, 0.6765], ["F", "4c", 0.1713, 0, 0.3379], ["F", "4c", 0.3314, 0, 0.006]], "relaxed_in": "r²SCAN+U (U = 1 eV on Np)", "before_relaxation": {"source": "a calculated one, made by putting other elements into a structure from the Materials Project or the Crystallography Open Database and relaxing it with the learned potential PET-OMat", "space_group": "Amm2", "cell": {"a": 7.337, "b": 4.113, "c": 7.379}, "sites": [["La", "2a", 0, 0, 0], ["Np", "2b", 0.5, 0, 0.3619], ["F", "2a", 0, 0, 0.6735], ["F", "2b", 0.5, 0, 0.6886], ["F", "4c", 0.1735, 0, 0.3471], ["F", "4c", 0.3303, 0, 0.0141]]}}, "values": {"formation_energy_eV_per_atom": -4.32, "energy_above_hull_meV_per_atom": 47, "band_gap_eV": 2.62, "gap_is_direct": false, "least_direct_gap_eV": 2.65, "density_g_per_cm3": 7.49, "volume_Å3_per_atom": 13.58, "magnetic_order": "ferromagnetic", "kind_of_order_is_decided_in_this_method": false, "net_moment_μB_per_formula_unit": 4.0, "band_gap_with_spin_orbit_eV": 2.1, "dimensions_of_bonding": 3, "is_polar": true, "nearest_neighbours_Å": {"La–F": 2.39, "Np–F": 2.39}, "neighbours": {"La": "11 F at 2.39 to 2.75 Å", "Np": "11 F at 2.39 to 2.76 Å", "F1": "3 La (2 at 2.39 and 1 at 2.40 Å)", "F2": "3 Np (1 at 2.39 and 2 at 2.40 Å)", "F3": "1 Np at 2.40 Å and 3 La (2 at 2.68 and 1 at 2.75 Å)", "F4": "1 La at 2.42 Å and 3 Np (2 at 2.66 and 1 at 2.76 Å)"}, "lowest_mixture_of_other_formulas": [{"formula": "LaF3", "space_group": "P-3c1", "share_of_atoms": 0.5, "formation_energy_eV_per_atom": -4.524, "structure_is_from": "the Materials Project"}, {"formula": "NpF3", "space_group": "P6_3cm", "share_of_atoms": 0.5, "formation_energy_eV_per_atom": -4.209, "structure_is_by_analogy": true}], "energy_above_that_mixture_meV_per_atom": 47}, "notes_on_the_results": {"notes": ["Through its 11 F, La shares faces with 6 La, and edges with 6 Np. Through its 11 F, Np shares faces with 6 Np, and edges with 6 La.", "The magnetic order is undecided, since the lowest states are too close to rank with confidence.", "Occupations of the f shells' natural orbitals, out of 1 for each spin, with U = 1 eV on Np: Np, majority 1.00 × 4, 0.04, 0.03, 0.01 and minority 0.03 × 2, 0.01 × 5. These 5f orbitals are found without spin–orbit coupling, which would mix them, so the real states are combinations of them.", "The electrons with a U may settle in several states, and this is the lowest that a search found in this cell. An order of f orbitals can distort a crystal far more here than it really does.", "The band gap is indirect, from Γ to a point near k = (0.5, 0.63, 0). Both edges of the gap belong to the majority spin. The least direct gap within one spin lies at the zone-boundary point k = (0.5, 0, 0). Here k is in the reciprocal axes of the conventional cell."]}, "run_times": {"relaxation_and_ground_state": ["r²SCAN+U single point, 14 runs (spin-polarised): from 17 s (8 atoms, 108 k-points, light settings) to 62 s (16 atoms, 72 k-points, light settings) on 4 vCPUs (Intel Xeon), summing to 8.0 min.", "r²SCAN+U single point, 3 runs (32 atoms, spin-polarised, light settings): from 24 s (36 k-points) to 62 s (48 k-points) on 16 vCPUs (Intel Xeon), summing to 2.3 min.", "r²SCAN+U search for the lowest filling of the orbitals, 2 runs (8 atoms, 24 k-points, spin-polarised, light settings): 19 to 21 s each on 4 vCPUs (Intel Xeon).", "r²SCAN+U relaxation, 2 runs (8 atoms, 108 k-points, spin-polarised): 2.3 min (5 steps) and 3.0 min (8 steps) on 4 vCPUs (Intel Xeon).", "r²SCAN+U relaxation, 5 runs (spin-polarised): from 46 s (8 atoms, 405 k-points, 2 steps) to 1.7 min (16 atoms, 48 k-points, 9 steps) on 16 vCPUs (Intel Xeon), summing to 5.8 min.", "r²SCAN+U single point with band energies (8 atoms, 384 k-points, bands at 110 k-points, spin-polarised): 30 s on 16 vCPUs (Intel Xeon).", "r²SCAN+U single point with band energies, 2 runs (8 atoms, spin-polarised): 28 s (48 k-points, bands at 16 k-points) and 1.7 min (384 k-points, bands at 30 k-points) on 4 vCPUs (Intel Xeon).", "r²SCAN+U+SOC single point with band energies (8 atoms, 48 k-points, bands at 16 k-points): 1.8 min on 4 vCPUs (Intel Xeon).", "r²SCAN+U+SOC single point with band energies (8 atoms, 48 k-points, with a search for the band edges over many further k-points): 2.0 min on 16 vCPUs (Intel Xeon).", "Together these used 4.0 vCPU-hours."]}}